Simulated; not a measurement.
{"formula": "ScAg2Sn", "space_group": "Pmmn", "property": "optical response and colour of a metal", "method": {"name": "r²SCAN", "program": "dft", "known_error": "In our tests on 21 metals, its reflectance near 633 nm missed the measured one by 4 percentage points in the median, but by 19 to 28 in copper, TiN and AuAl₂, and in an earlier test by 38 in VN."}, "notes": ["The spectrum is that of independent particles, without local fields or spin–orbit coupling. The free electrons' damping isn't calculated, but taken as 0.1 eV. The transitions between bands are smeared by 0.1 eV, and their lifetimes, which would smooth peaks and dips, are left out.", "A reflectance is a flat surface's at normal incidence, and the colour is that of its mirror reflection in daylight. They and ε are means over polarisations. The film is free-standing and has that mean ε, and the sunlight is AM1.5G. The sphere is far smaller than the wavelength, and a value for a range is a mean over photon energy. The dip is the lowest clear local minimum from 390 to 750 nm, and its place is only rough.", "r²SCAN puts the filled d bands of Ag too high, so any transitions from them begin too low, in a true metal by some tenths of an eV.", "The lowest plasmon is taken as the first energy at which ε₁ rises through zero with an ε₂ under 2, or under 5 if that zero is sharp. The strongest peak of energy loss can lie far higher. Over 8 eV ε₁ often grazes zero, so the plasmon can be many eV wide, and another zero could have counted. Its energy hasn't been tested against measurement."], "values": {"unscreened_plasma_energy_of_free_electrons_eV": 3.59, "least_unscreened_plasma_energy_over_polarisations_eV": 2.89, "polarisation_of_plasmon_and_onset": "along c", "lowest_plasmon_eV": 11.34, "interband_onset_eV": null, "reflectance_percent": {"450 nm": 47, "550 nm": 55, "633 nm": 58, "650 nm": 58}, "permittivity_at_633_nm": {"ε1": -1.6, "ε2": 20}, "dip_in_reflectance": {"wavelength_nm": 390, "reflectance_percent": 40}, "interband_ε2": {"0.5 eV": 32, "0.75 eV": 40, "1 eV": 38, "1.25 eV": 31, "1.5 eV": 23, "2 eV": 19, "3 eV": 11, "5 eV": 8.5}, "plasmonic_quality_−ε1/ε2_at_633_nm": 0.08, "colour_CIELAB": {"L*": 79, "a*": -1, "b*": 8, "C*": 8}, "sunlight_absorbed_by_an_opaque_piece_percent": 43, "daylight_through_a_10_nm_film_percent": 26, "width_of_hyperbolic_range_eV": 0.0, "absorption_of_a_small_sphere_in_water_um2_per_um3": {"400 to 700 nm": 19, "700 to 1350 nm": 4.7}, "mean_interband_ε2_from_800_to_2500_nm": 34}, "structure": {"origin_choice": 2, "cell": {"a": 4.678, "b": 5.942, "c": 5.798}, "sites": [["Sc", "2a", 0.25, 0.25, 0.1151], ["Ag", "4e", 0.25, 0.5101, 0.653], ["Sn", "2b", 0.25, 0.75, 0.2136]], "relaxed_in": "r²SCAN", "starting_structure": "a calculated one from the Alexandria database"}, "ground_state": {"method": "r²SCAN", "program": "dft", "energy_above_hull_meV_per_atom": 84, "magnetic_order": "none"}, "notes_on_the_results": {"notes": ["The free electrons' plasma energy is 3.59 eV (2.9 along a, 2.9 along b and 4.7 along c). The plasmon is given for light polarised along c, where the crystal conducts best. That polarisation's ε₁ first rises through zero at 3.02 eV, but with an ε₂ of 6.7 that is too damped to count as a plasmon. The lowest zero that is sharp, or has little loss, is the plasmon at 11.34 eV.", "Up to 8 eV, the mean ε₂ of the transitions between bands has a local peak of 45 at 0.9 eV. For light polarised along c, the ε₂ of the transitions between bands is already over 1 at 0.3 eV, the lowest energy that is looked at, so no onset is given. A clear window, in which it stays under 1 just above the plasmon, is looked for only where the plasmon lies under 5 eV.", "At 633 nm, by axis, ε is 3.1 + 23i along a, 3.9 + 21i along b and −12 + 15i along c. Depending on the polarisation, it reflects 54% along a, 52% along b and 68% along c, a contrast of 16 points.", "The absorption of a small sphere of it in water has no strong, clear peak between 0.5 and 5 eV, but rises to 63 μm² per μm³ by 5 eV. The sphere's plasmon needs ε₁ near −3.5 and a small ε₂.", "From 0.41 eV to 2.49 eV, ε₁ is negative for one polarisation and positive for another, and that is the widest of several such stretches. But to count as hyperbolic it has to be larger in size than ε₂ in both, and no such range is 0.05 eV wide. Within that stretch it comes nearest at 1.28 eV, where ε is 15 + 27i along a, −4.2 + 22i along b and −23 + 41i along c."]}, "run_times": {"this_property": ["r²SCAN single point with independent-particle optics (8 atoms, 384 k-points, 192-point k-mesh for the optics, 123 bands, k·p interpolation between the k-points): 3.5 min on 4 vCPUs (Intel Xeon)."]}}